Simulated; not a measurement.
{"formula": "Li2Sr3Tl", "space_group": "P-3m1", "property": "Bader charges", "method": {"name": "r²SCAN, with Bader's analysis of the density", "program": "our DFT code", "known_error": "In our tests on over 100 crystals, our DFT code's and VASP's mean charges of an element differed by 0.01 e in the median, and by about 0.3 e at most, in perchlorates, where our DFT code's match a calculation with all the electrons."}, "notes": ["Sites are numbered by element in the order of the structure's list, and are given only where an element's atoms differ by 0.05 e or more.", "A Bader charge is not an oxidation state: in a salt it's usually smaller, and in an alloy it also counts how the atoms share the space.", "Our own script averages the atoms' charges, and gives any maximum of the density on a bond between two like atoms of a non-metal or metalloid to those atoms.", "Electrons between the atoms, as in an electride, count as an atom's unless the density has a maximum there.", "The values leave out spin–orbit coupling."], "caution": "Some of these results are doubtful; see the notes after them.", "values": {"mean_charges_e": {"Li": null, "Sr": 1.11, "Tl": -3.27}, "charges_of_unlike_sites_e": {"Sr1": 1.13, "Sr2": 1.2, "Sr3": 1.01}, "mean_basin_volumes_Å3": {"Li": 5.4, "Sr": 27.7, "Tl": 83.0}, "electrons_outside_the_atoms_per_formula_unit": null}, "structure": {"cell": {"a": 5.848, "c": 14.401}, "sites": [["Li", "1a", 0, 0, 0], ["Li", "1b", 0, 0, 0.5], ["Li", "2d", "1/3", "2/3", 0.1703], ["Sr", "2c", 0, 0, 0.2598], ["Sr", "2d", "1/3", "2/3", 0.4184], ["Sr", "2d", "1/3", "2/3", 0.9077], ["Tl", "2d", "1/3", "2/3", 0.6646]], "relaxed_in": "r²SCAN", "starting_structure": "a calculated one from the Alexandria database"}, "ground_state": {"method": "r²SCAN", "program": "our DFT code", "energy_above_hull_meV_per_atom": 21, "magnetic_order": "none"}, "notes_on_the_results": {"notes": ["The density has maxima away from the nuclei, whose 1.70 electrons per formula unit belong to no atom.", "Some are so faint that a small change of the density could remove them. Li has +0.81 e with them and about +0.36 without, so its charge is not settled.", "The basins leave out 17% of the cell, where the density is under 0.001 electrons per bohr³ or belongs to no atom."]}, "run_times": {"this_property": ["Our DFT code, r²SCAN single point with Bader charges (12 atoms, 243 k-points): 46 s on 4 vCPUs (Intel Xeon)."]}}